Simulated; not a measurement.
{"formula": "VPd6Zn", "space_group": "P4/mmm", "property": "magnetic moments under pressure", "method": {"name": "r²SCAN, from cells of slightly less and more volume with the shape and atoms relaxed, at 0 K", "program": "dft", "known_error": "In our tests of r²SCAN on three strongly magnetic metals, the net moment's fall with pressure was within 12% of the measured one in two of them, but three times too small in YFe₂, and in 29 crystals whose d ln m/d ln V was 1 or more, another meta-GGA found no magnetic order in half, and typically differed by a factor of two in the rest."}, "notes": ["The remaining notes are on the crystal's structure and ground state.", "r²SCAN can give a metal moments that are too large, or that the real one lacks, and can choose the wrong order."], "structure": {"cell": {"a": 3.869, "c": 7.729}, "sites": [["V", "1a", 0, 0, 0], ["Pd", "1c", 0.5, 0.5, 0], ["Pd", "1d", 0.5, 0.5, 0.5], ["Pd", "4i", 0, 0.5, 0.2451], ["Zn", "1b", 0, 0, 0.5]], "relaxed_in": "r²SCAN", "starting_structure": "a calculated one from the Alexandria database"}, "values": {"log_moment_slope_with_log_volume": 3.36, "hydrostatic_bulk_modulus_GPa": 179}, "ground_state": {"method": "r²SCAN", "program": "dft", "energy_above_hull_meV_per_atom": 0, "magnetic_order": "antiferromagnetic"}, "notes_on_the_results": {"notes": ["With 2% less and more volume (steps of 0.02 in ln V), and the shape and atoms relaxed, in the same magnetic order, the pressure changes by +3.78 and −3.37 GPa, which is a bulk modulus of 179 GPa. Each 1% of volume changes a by 0.32% and c by 0.35%.", "The integral of the spin density's size, which is 0.21 μB per atom, changes by −6.64% when squeezed and by +6.80% when stretched, so d ln m/d ln V is 3.36."]}, "run_times": {"this_property": ["r²SCAN relaxation in a fixed cell, 5 runs (16 atoms, 392 k-points, spin-polarised): from 25 s (1 step) to 48 s (3 steps) on 16 vCPUs, summing to 3.1 min."]}}